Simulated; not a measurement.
{"formula": "NaAc(TeO3)2", "space_group": "C2/c", "property": "orbital make-up of the electronic states", "method": {"name": "r²SCAN, with Löwdin's projections of the states", "program": "our DFT code", "known_error": "In our tests on 61 crystals, our DFT code and VASP agreed within 0.05 eV on a centre and 1 point on a share nine times in ten, but another choice of orbitals often changes a share by 10 to 60% of itself, and typically moves a centre by 0.1 eV, or by 0.3 for an early metal's d and 0.7 for a metal's p."}, "notes": ["Our DFT code projects the states on free atoms' orbitals, made orthogonal by Löwdin's method, and our own script averages over energy, so counts and shares are approximate.", "A shell's centre is the mean energy of the middle 80% of its filled states, over all its element's atoms, and its marks are the means around their 10% and 90% points. Its count includes its share of the bonds, so a formally empty shell has one too.", "What a shell has below the lowest energy that is counted, as in the 2s bands of N, O and F, is left out, so its count can be short.", "Energies are from the valence-band top, and states are counted down to −12 eV, or −17 for Te 5s. A shell may have gaps between its marks, so its centre is a mean and needn't be a level. Weight in a distant band can pull a mark far out, and the centre too.", "The shares of the highest filled and the lowest empty state are means over any states that are degenerate with them. Those within 0.3 eV can differ, since a flatter band nearby can outweigh that state.", "The rest of the states lies in shells that aren't named, such as most elements' outer s, or in no orbital, as between the atoms. Most metals' empty p shells aren't projected on, so their neighbours' counts and shares take in part of that weight.", "The d shell of Ac is wide enough to take in part of the neighbours' states, so its weight in the filled states can be too high.", "The f shell of Ac is empty in the free atom, so its count is mixed in from other states, and its weight in the filled states depends much on the projection.", "These states are calculated without spin–orbit coupling, which would split Te 5p.", "The remaining notes are on the crystal's structure and ground state.", "The gap in r²SCAN is typically 20 to 30% too narrow, by our tests."], "structure": {"cell": {"a": 9.53, "b": 12.214, "c": 7.415, "beta": 124.74}, "sites": [["Na", "4e", 0, 0.2092, 0.25], ["Ac", "4e", 0, 0.8954, 0.25], ["Te", "8f", 0.1409, 0.3915, 0.6689], ["O", "8f", 0.1235, 0.0696, 0.1806], ["O", "8f", 0.1455, 0.2416, 0.6244], ["O", "8f", 0.1647, 0.3829, 0.9382]], "relaxed_in": "r²SCAN", "starting_structure": "a calculated one from the Alexandria database"}, "values": {"filled_shells": {"Ac 6d": {"electrons_per_atom": 1.0, "centre_eV": -2.96, "lower_mark_eV": -5.2, "upper_mark_eV": -1.2}, "Ac 5f": {"electrons_per_atom": 0.4, "centre_eV": -2.46, "lower_mark_eV": -5.8, "upper_mark_eV": -0.9}, "Te 5s": {"electrons_per_atom": 1.3, "centre_eV": -8.09, "lower_mark_eV": -9.8, "upper_mark_eV": -0.6}, "Te 5p": {"electrons_per_atom": 2.0, "centre_eV": -4.09, "lower_mark_eV": -5.5, "upper_mark_eV": -1.1}, "O 2p": {"electrons_per_atom": 4.9, "centre_eV": -2.32, "lower_mark_eV": -4.9, "upper_mark_eV": -0.8}}, "shares_within_0.3_eV_of_the_valence_band_top_percent": {"O 2p": 68, "Te 5s": 13, "Te 5p": 13, "Ac 6d": 2, "Ac 5f": 1, "the rest": 3}, "shares_within_0.3_eV_of_the_conduction_band_bottom_percent": {"Te 5p": 42, "O 2p": 24, "Ac 6d": 3, "Te 5s": 2, "Ac 5f": 2, "the rest": 26}, "shares_of_the_highest_filled_state_percent": {"O 2p": 71, "Te 5s": 13, "Te 5p": 11, "Ac 5f": 1, "the rest": 3}, "shares_of_the_lowest_empty_state_percent": {"Te 5p": 42, "O 2p": 24, "Ac 6d": 6, "Te 5s": 3, "Ac 5f": 2, "the rest": 23}}, "ground_state": {"method": "r²SCAN", "program": "our DFT code", "energy_above_hull_meV_per_atom": 42, "magnetic_order": "none"}, "run_times": {"this_property": ["Our DFT code, r²SCAN single point with density of states (20 atoms, 4×4×4 k-mesh, 9×9×9 k-mesh for the density of states): 95 s on 16 vCPUs (Intel Xeon)."]}}